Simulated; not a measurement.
{"formula": "C10H14N2O6", "space_group": "C2", "property": "band gap", "method": {"name": "HSE06, without phonons or spin–orbit coupling, but for the values that name the coupling", "program": "dft", "known_error": "In our tests on crystals of molecules or rare-gas atoms, HSE06's gap was 2 to 4.6 eV narrower than our G₀W₀'s and 3.8 narrower than one measured band gap, though 0.3 above one edge of absorption."}, "notes": ["Coordinates of k are in the reciprocal axes of the conventional cell."], "values": {"band_gap_eV": 4.44, "gap_type": "indirect, but nearly direct", "valence_top_at": "zone-boundary point k = (0.5, 0.5, −0.5)", "conduction_bottom_at": "zone-boundary point k = (1, 0, 0)", "least_direct_gap_eV": 4.46, "least_direct_gap_at": "zone-boundary point k = (0.5, 0.5, 0)", "band_gap_with_spin_orbit_eV": 4.44}, "structure": {"cell": {"a": 19.642, "b": 6.779, "c": 8.702, "beta": 113.65}, "sites": [["C", "4c", 0.0051, 0, 0.2461], ["C", "4c", 0.0297, 0.6013, 0.1992], ["C", "4c", 0.0278, 0.6582, 0.7637], ["C", "4c", 0.0794, 0.7439, 0.1817], ["C", "4c", 0.1001, 0.9057, 0.6876], ["C", "4c", 0.109, 0.097, 0.1838], ["C", "4c", 0.1765, 0.7095, 0.5983], ["C", "4c", 0.1775, 0.899, 0.829], ["C", "4c", 0.1878, 0.4918, 0.6376], ["C", "4c", 0.226, 0.8515, 0.7327], ["H", "4c", 0.0389, 0.4469, 0.1856], ["H", "4c", 0.0664, 0.5538, 0.7489], ["H", "4c", 0.076, 0.2001, 0.086], ["H", "4c", 0.0868, 0.0542, 0.6347], ["H", "4c", 0.15, 0.0278, 0.1472], ["H", "4c", 0.1411, 0.4111, 0.5445], ["H", "4c", 0.1357, 0.1758, 0.3024], ["H", "4c", 0.1791, 0.7773, 0.9132], ["H", "4c", 0.1915, 0.3113, 0.8218], ["H", "4c", 0.1844, 0.7355, 0.4827], ["H", "4c", 0.2176, 0.5876, 0.2699], ["H", "4c", 0.2389, 0.4447, 0.6261], ["H", "4c", 0.2376, 0.0471, 0.0257], ["H", "4c", 0.2211, 0.2858, 0.1853], ["O", "4c", 0.0043, 0.1738, 0.7307], ["O", "4c", 0.1009, 0.767, 0.5681], ["O", "4c", 0.1343, 0.7068, 0.1501], ["O", "4c", 0.1914, 0.4542, 0.8023], ["O", "4c", 0.1954, 0.0778, 0.9187], ["O", "4c", 0.2375, 0.0218, 0.6523], ["N", "4c", 0.0403, 0.8511, 0.7402], ["N", "4c", 0.0621, 0.9401, 0.2013]], "relaxed_in": "r²SCAN+rVV10", "starting_structure": "a measured one from the Crystallography Open Database"}, "ground_state": {"method": "r²SCAN+rVV10", "program": "dft", "energy_above_hull_meV_per_atom": 217, "band_gap_eV": 3.57, "magnetic_order": "none"}, "notes_on_the_results": {"notes": ["Spin–orbit coupling doesn't change the gap in r²SCAN on this structure, and so is taken not to change HSE06's.", "The remaining notes are on the crystal's structure and ground state.", "Its volume ends 6% smaller than in the measured structure from which it began. The calculation leaves out thermal and zero-point expansion."]}, "run_times": {"this_property": ["HSE06 single point with band energies (64 atoms, 9 k-points, bands at 7 k-points): 73 s on 16 vCPUs (Intel Xeon).", "r²SCAN single point, 2 runs (64 atoms): 8 s (16 k-points) and 16 s (80 k-points) on 16 vCPUs (AMD EPYC).", "r²SCAN single point with band energies, 3 runs (64 atoms, 16 k-points): from 13 s (bands at 15 k-points) to 41 s (bands at 50 k-points) on 16 vCPUs, summing to 73 s.", "r²SCAN+SOC single point with band energies (64 atoms, 16 k-points, with a search for the band edges over many further k-points): 86 s on 16 vCPUs (AMD EPYC).", "Together these used 68 vCPU-minutes.", "Of these, the runs added for a study of the band edges with spin–orbit coupling (methods run: r²SCAN, r²SCAN+SOC) used 49 vCPU-minutes.", "A calculation may also rest on runs that weren't added for it."]}}